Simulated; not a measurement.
{"formula": "KAuO", "space_group": "I4/mmm", "property": "Bader charges", "method": {"name": "r²SCAN, with Bader's analysis of the density", "program": "our DFT code", "known_error": "In our tests on over 100 crystals, our DFT code's and VASP's mean charges of an element differed by 0.01 e in the median, and by about 0.3 e at most, in perchlorates, where our DFT code's match a calculation with all the electrons."}, "notes": ["A Bader charge is not an oxidation state: in a salt it's usually smaller, and in an alloy it also counts how the atoms share the space.", "Our own script averages the atoms' charges, and gives any maximum of the density on a bond between two like atoms of a non-metal or metalloid to those atoms.", "The values leave out spin–orbit coupling.", "The remaining notes are on the crystal's structure and ground state.", "In our tests on compounds of Rh, Ir, Pd, Pt or Au with oxygen or a halogen, the gap in r²SCAN was typically 30 to 50% narrower than HSE06's, which may itself be too wide."], "values": {"mean_charges_e": {"K": 0.83, "Au": 0.22, "O": -1.05}, "mean_basin_volumes_Å3": {"K": 19.9, "Au": 29.5, "O": 14.0}}, "structure": {"cell": {"a": 9.723, "c": 5.499}, "sites": [["K", "8i", 0.3121, 0, 0], ["Au", "8h", 0.3468, 0.3468, 0], ["O", "8j", 0.2047, 0.5, 0]], "relaxed_in": "r²SCAN", "starting_structure": "a calculated one, made by putting other elements into a structure from the Materials Project or the Crystallography Open Database and relaxing it with the learned potential PET-OMat"}, "ground_state": {"method": "r²SCAN", "program": "our DFT code", "energy_above_hull_meV_per_atom": 0, "magnetic_order": "none"}, "notes_on_the_results": {"notes": ["The basins leave out 2% of the cell, where the density is under 0.001 electrons per bohr³."]}, "run_times": {"this_property": ["Our DFT code, r²SCAN single point with Bader charges (12 atoms, 160 k-points): 23 s on 4 vCPUs (Intel Xeon)."]}}